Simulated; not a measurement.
{"formula": "C6H12N2NiO6", "space_group": "P2_1", "property": "relaxed structure and formation energy", "method": {"name": "r²SCAN+U+rVV10 (U = 2.4 eV on Ni)", "program": "dft", "known_error": "On molecular and organic crystals with hydrogen in our tests, none with a Hubbard U, it put 14 formation energies 0.1 eV per atom below their measured enthalpies, and made volumes 5% too small, on average. Its competing phases and elements may have used any of our builds. Put on one zero, their energies agreed within 0.13 meV per atom in nine of ten, but about one magnetic run in fifty ended in another state."}, "notes": ["The hull is built from a list of measured and predicted phases of these elements, in the same method. Most of those were relaxed by a learned potential and then loosely by DFT, which in a few left the potential's cell as it was.", "The energies of the metals with a U, and of O₂, F₂ and Cl₂, each have a shift that is fitted to measured formation enthalpies.", "The formation energy leaves out zero-point energy, which matters with so much hydrogen, and in our tests those of compounds rich in N–H bonds lay 0.06 to 0.19 eV per atom below their measured enthalpies.", "An organic compound can lie far above the hull and still keep, since its bonds change only over high barriers.", "The groups are judged by their atoms' distances, and leave out bonds to metals.", "A label such as N1 counts that element's sites, in the structure's order.", "The formation energy is relative to N₂ molecules, H₂ molecules, Ni's fitted energy, graphite and O₂'s fitted energy.", "Our list of phases has no other structure of this formula, so none was compared.", "In our tests on oxides of divalent Mn or Ni, the gap in r²SCAN with a U was mostly too narrow, by up to 1.8 eV.", "r²SCAN+U+rVV10 can choose the wrong magnetic order, or give one to a crystal that really has none."], "caution": "Some of these results are doubtful; see the notes after them.", "values": {"formation_energy_eV_per_atom": -0.621, "energy_above_hull_meV_per_atom": 141, "band_gap_eV": 3.0, "gap_is_direct": false, "least_direct_gap_eV": 3.6, "density_g_per_cm3": 1.99, "volume_Å3_per_atom": 8.27, "magnetic_order": "ferromagnetic", "kind_of_order_is_decided_in_this_method": false, "net_moment_μB_per_formula_unit": 2.0, "covalent_groups_of_non_metals_per_formula_unit": {"C3H6NO3": 2}, "dimensions_of_bonding": 1, "is_polar": true, "nearest_neighbours_Å": {"H–O": 0.98, "N–H": 1.02, "H–C": 1.09, "C–O": 1.23, "Ni–O": 2.01}, "neighbours": {"N1 and N2": "2 H at 1.02 to 1.03 Å (107 to 108° apart), 1 C at 1.47 Å and 1 Ni at 2.03 to 2.05 Å (C–N–Ni 107 to 112°)", "H1 and H7": "1 O at 0.98 to 0.99 Å, facing 1 O at 1.67 to 1.69 Å (O–H···O 163 to 169°)", "H2 and H5": "1 N at 1.02 to 1.03 Å, facing 1 O at 1.90 to 1.95 Å (N–H···O 152 to 156°)", "H3, H6, H8, H9, H11 and H12": "1 C at 1.09 to 1.10 Å", "H4 and H10": "1 N at 1.02 Å, facing 1 O at 2.02 to 2.09 Å (N–H···O 145 to 148°)", "Ni": "3 O (1 at 2.01, 1 at 2.03 and 1 at 2.04 Å) and 2 N at 2.03 and 2.05 Å [NiO₃N₂ square pyramid]", "C1 and C6": "2 H at 1.09 to 1.10 Å (107 to 109° apart), 1 O at 1.42 Å and 1 C at 1.52 Å (O–C–C 108 to 110°)", "C2 and C4": "2 O at 1.23 to 1.30 Å (124 to 125° apart) and 1 C at 1.53 Å", "C3 and C5": "1 H at 1.09 to 1.10 Å, 1 N at 1.47 Å and 2 C at 1.52 to 1.53 Å", "O1, O3 and O4": "1 C at 1.26 to 1.30 Å and 1 Ni at 2.01 to 2.04 Å (C–O–Ni 115 to 133°)", "O2 and O5": "1 H at 0.98 to 0.99 Å and 1 C at 1.42 Å", "O6": "1 C at 1.23 Å"}, "lowest_mixture_of_other_formulas": [{"formula": "(NH4)2CO3·H2O", "space_group": "Pnma", "share_of_atoms": 0.63, "formation_energy_eV_per_atom": -0.868, "structure_is_from": "OQMD"}, {"formula": "Ni(OH)2", "space_group": "Cm", "share_of_atoms": 0.185, "formation_energy_eV_per_atom": -1.16, "structure_is_from": "OQMD"}, {"formula": "C", "share_of_atoms": 0.185}], "energy_above_that_mixture_meV_per_atom": 141}, "measured": ["Measured at an unlisted temperature: a = 5.638 Å, b = 8.394 Å, c = 9.897 Å and β = 90.61° (Sun and You, Acta Crystallographica E, 2004; COD 2204087). The relaxed volume is 4.7% smaller. In the measured cell, the relaxed fractional coordinates put every atom but H within 0.17 Å of its measured place, and every H within 0.30 Å. A measured place of H is often rough, above all where it was found with X-rays, which hardly see H and put it too near the atom that it is bonded to. One Ni atom's 2 nearest N in the measured crystal lie at a mean of 1.98 Å, and in the relaxed one the same atoms lie at a mean of 2.04 Å. Either the calculation or the measurement may be at fault, since published coordinates are often much less sure than the cell.", "Measured: volume 8.67 Å³/atom (293 K, diffraction)."], "structure": {"cell": {"a": 5.623, "b": 8.124, "c": 9.776, "beta": 91.33}, "sites": [["N", "2a", 0.0401, 0, 0.3734], ["N", "2a", 0.3028, 0.0322, 0.0816], ["H", "2a", 0.0743, 0.1166, 0.69], ["H", "2a", 0.1044, 0.8821, 0.3757], ["H", "2a", 0.0879, 0.3955, 0.3713], ["H", "2a", 0.1555, 0.0724, 0.4291], ["H", "2a", 0.2378, 0.9368, 0.023], ["H", "2a", 0.2881, 0.3862, 0.5948], ["H", "2a", 0.3194, 0.904, 0.7673], ["H", "2a", 0.3644, 0.5009, 0.372], ["H", "2a", 0.3746, 0.52, 0.122], ["H", "2a", 0.4485, 0.9896, 0.1343], ["H", "2a", 0.4576, 0.7051, 0.2041], ["H", "2a", 0.4825, 0.7362, 0.9542], ["Ni", "2a", -0.0013, 0.0919, 0.1816], ["C", "2a", 0.1835, 0.5044, 0.4094], ["C", "2a", 0.1699, 0.2827, 0.9632], ["C", "2a", 0.1962, 0.4998, 0.5644], ["C", "2a", 0.3488, 0.6421, 0.6207], ["C", "2a", 0.3786, 0.1663, 0.9915], ["C", "2a", 0.4758, 0.103, 0.8571], ["O", "2a", 0.0221, 0.7574, 0.9757], ["O", "2a", 0.0655, 0.6503, 0.365], ["O", "2a", 0.2055, 0.3995, 0.8816], ["O", "2a", 0.2815, 0.704, 0.7358], ["O", "2a", 0.2887, 0.022, 0.7846], ["O", "2a", 0.474, 0.1877, 0.44]], "relaxed_in": "r²SCAN+U+rVV10 (U = 2.4 eV on Ni)", "before_relaxation": {"source": "a measured one from the Crystallography Open Database", "space_group": "P2_1", "cell": {"a": 5.638, "b": 8.394, "c": 9.897, "beta": 90.61}, "sites": [["N", "2a", 0.0446, 0, 0.3615], ["N", "2a", 0.2913, 0.0226, 0.0796], ["H", "2a", 0.0519, 0.1273, 0.6732], ["H", "2a", 0.093, 0.8985, 0.3523], ["H", "2a", 0.0978, 0.4174, 0.3863], ["H", "2a", 0.1524, 0.0525, 0.4123], ["H", "2a", 0.248, 0.9381, 0.0291], ["H", "2a", 0.2747, 0.4062, 0.597], ["H", "2a", 0.3066, 0.9245, 0.7768], ["H", "2a", 0.338, 0.5126, 0.384], ["H", "2a", 0.4014, 0.5078, 0.1248], ["H", "2a", 0.4059, 0.9913, 0.1377], ["H", "2a", 0.4505, 0.6745, 0.192], ["H", "2a", 0.4871, 0.7038, 0.9607], ["Ni", "2a", 0.0137, 0.102, 0.1818], ["C", "2a", 0.1792, 0.511, 0.4207], ["C", "2a", 0.1865, 0.2716, 0.9652], ["C", "2a", 0.192, 0.5049, 0.5725], ["C", "2a", 0.3366, 0.642, 0.6309], ["C", "2a", 0.3829, 0.1499, 0.9912], ["C", "2a", 0.478, 0.088, 0.8582], ["O", "2a", 0.0029, 0.7562, 0.9674], ["O", "2a", 0.0541, 0.6512, 0.3804], ["O", "2a", 0.2227, 0.3813, 0.8836], ["O", "2a", 0.2595, 0.7051, 0.7398], ["O", "2a", 0.2884, 0.0212, 0.7824], ["O", "2a", 0.4802, 0.1856, 0.4254]]}}, "notes_on_the_results": {"notes": ["DFT reaches this structure both by itself and after a learned potential has taken the relaxation's first steps. No distortion of lower symmetry was looked for, except any that an order of spins or orbitals brings, so the crystal may be unstable against one.", "Another state ties with parallel spins, which are shown by convention.", "The lowest orders that were compared lie within 1 meV per magnetic atom of each other, so in this method the crystal would order only below about 10 K, if at all, unless other pairs of spins couple more strongly.", "The strongest bonds, judged by their lengths, form chains, and the shortest contact between those is H–O at 1.69 Å. Between atoms other than H it is O–O at 2.66 Å.", "The relaxed crystal is itself among the listed phases, and the Materials Project or the COD lists a sample in its space group.", "The magnetic order is undecided, since the lowest states are too close to rank with confidence.", "Occupations of the d shells' natural orbitals, out of 1 for each spin, with U = 2.4 eV on Ni: Ni, majority 1.00 × 4, 0.99 and minority 1.00, 0.99 × 2, 0.20, 0.10.", "The band gap runs from the top of the valence bands at the zone-boundary point k = (0, 0, 0.5) in the majority spin to the bottom of the conduction bands at Γ in the other. The least direct gap within one spin lies at Γ. Here k is in the reciprocal axes of the conventional cell."]}, "run_times": {"relaxation_and_ground_state": ["The learned potential PET-OMat, first guess at the structure, which DFT may not use (54 atoms): 35 s on 4 vCPUs (AMD EPYC).", "r²SCAN+U+rVV10 single point, 15 runs: from 7 s (54 atoms, 18 k-points, light settings) to 29 s (108 atoms, 8 k-points, spin-polarised, light settings) on 16 vCPUs, summing to 3.3 min.", "r²SCAN+U+rVV10 relaxation, 8 runs: from 35 s (54 atoms, 12 k-points, spin-polarised, 9 steps) to 2.4 min (54 atoms, 90 k-points, spin-polarised, 2 steps) on 16 vCPUs, summing to 9.5 min.", "r²SCAN+U+rVV10 single point with band energies, 3 runs (54 atoms, 90 k-points, spin-polarised): from 57 s (bands at 20 k-points) to 1.9 min (bands at 75 k-points) on 16 vCPUs, summing to 4.5 min.", "Together these used 4.7 vCPU-hours."]}}